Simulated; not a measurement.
{"formula": "NaFeBr3", "space_group": "Ama2", "property": "a calculation that gave no result", "of": {"calculation": "the peeling of one layer"}, "method": {"name": "the peeling of one layer, for the crystal as relaxed in r²SCAN+U+rVV10 (U = 2.5 eV on Fe)", "program": "The DFT code for the ground state"}, "notes": ["The remaining notes are on the crystal's structure and ground state.", "In our tests on five chlorides and bromides, the gap in r²SCAN with a U was up to 1.5 eV too narrow.", "r²SCAN+U+rVV10 can choose the wrong magnetic order, or give one to a crystal that really has none."], "caution": "Some of these results are doubtful; see the notes after them.", "structure": {"cell": {"a": 4.141, "b": 21.344, "c": 6.817}, "sites": [["Na", "4b", 0.25, 0.1673, 0], ["Fe", "4b", 0.25, 0.3772, 0.0493], ["Br", "4b", 0.25, 0.0715, 0.686], ["Br", "4b", 0.25, 0.2783, 0.2387], ["Br", "4b", 0.25, 0.4003, 0.7035]], "relaxed_in": "r²SCAN+U+rVV10 (U = 2.5 eV on Fe)", "starting_structure": "a calculated one from the Alexandria database"}, "ground_state": {"method": "r²SCAN+U+rVV10", "program": "dft", "energy_above_hull_meV_per_atom": 69, "magnetic_order": "antiferromagnetic"}, "notes_on_the_results": {"notes": ["Those differ slightly, which adds to the error of any difference between the runs, and can by itself fail a check.", "One of the crystal's layers was to be taken out into vacuum, but its electrons with a U went into other orbitals than they fill in the crystal."]}, "run_times": {"this_calculation": ["r²SCAN+U+rVV10 single point, 2 runs (20 atoms, spin-polarised): 21 s (36 k-points) and 61 s (12 k-points, cell with vacuum) on 16 vCPUs (Intel Xeon).", "r²SCAN+U+rVV10 relaxation in a fixed cell (20 atoms, 12 k-points, spin-polarised, cell with vacuum, 7 steps): 66 s on 16 vCPUs (AMD EPYC).", "r²SCAN+U+rVV10 relaxation in a fixed cell (20 atoms, 12 k-points, spin-polarised, cell with vacuum, 6 steps): 26 min on 16 vCPUs (Intel Xeon).", "Together these used 7.6 vCPU-hours."]}}